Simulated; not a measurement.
{"formula": "BeTe", "space_group": "P6_3mc", "property": "point defect", "of": {"defect": "Li on Be's site"}, "method": {"name": "DD-RSH-CAM supercell at one k-point, with the atoms held where r²SCAN left them after a search in PBEsol, and corrected for its size", "program": "VASP 6.6.1, with our DFT code for the band gap and the permittivities, and pydefect 0.10.1 for the correction", "known_error": "Four deep acceptors' levels were 0.4 to 1.2 eV deeper than measured."}, "notes": ["Charges from +1 to −1 were calculated, in a supercell of 48 atoms whose images lie 10.3 Å apart. There, at one mean-value k-point, away from Γ, VASP relaxed eight defect structures with PBEsol, and then, with r²SCAN, the best at each charge that the defect held. A relaxation stops, often at its first step in the second functional, once it is predicted to gain under 4 meV more in the first or 8 meV in the second, and that gain is counted. One that runs out of steps may have up to 50 meV left. The size correction (after Kumagai and Oba) uses a static permittivity of 7.9 to 8.3 by axis.", "Only the nearest neighbours are listed, so longer bonds may be left out.", "A shallow level's depth isn't the hybrid's own, since the model takes its mass and permittivity from the study in r²SCAN.", "The remaining notes are on the crystal's structure and ground state.", "The gap in r²SCAN is typically 20 to 30% too narrow, by our tests.", "With spin–orbit coupling a gap in r²SCAN is usually too narrow, so it needn't be nearer the real one than the gap without."], "caution": "Some of these results are doubtful; see the notes after them.", "values": {"host_band_gap_eV": 3.15, "stable_charges": [0, -1], "transition_levels": [{"charges": "0/-1", "above_valence_band_eV": 0.12, "below_conduction_band_eV": 3.03, "kind": "shallow acceptor"}]}, "structure": {"cell": {"a": 3.987, "c": 6.582}, "sites": [["Be", "2b", "1/3", "2/3", 0], ["Te", "2b", "1/3", "2/3", 0.3736]], "relaxed_in": "r²SCAN", "starting_structure": "a calculated one from the Materials Project"}, "ground_state": {"method": "r²SCAN", "program": "our DFT code", "energy_above_hull_meV_per_atom": 6, "magnetic_order": "none"}, "notes_on_the_results": {"notes": ["VASP then ran DD-RSH-CAM on two of the defect's structures and on the perfect cell, with the atoms held. Those are the states that were stable in r²SCAN or might become so, and the hybrid hasn't tested any other charge. The valence-band top is the perfect cell's highest level, moved by r²SCAN's step from its k-point to the true top, and the gap of 3.2 eV is DD-RSH-CAM's by our DFT code. These values leave out spin–orbit coupling, which narrows the ground state's gap by 0.29 eV. DD-RSH-CAM's share of exact exchange falls from 100% at short range to 15% at long range, which is the inverse of the crystal's electronic permittivity, and is half way between at 0.4 Å.", "As the Fermi level rises through the gap, the defect's charge goes from 0 to −1. (0/−1) is shallow: no deeper state of its hole was found, and a hydrogen-like model with a calculated band mass of 0.56 free-electron masses binds it by roughly 0.12 eV. No positive state was found to be stable in the gap.", "Counting from the valence-band top, the study from r²SCAN's energies, in HSE06's gap of 2.9 eV, has (0/−1) shallow, about 0.12 eV from the valence-band top by a hydrogen-like model.", "At a charge of −1, it has 4 Te at 2.59 Å, where Be had 4 Te at 2.45 Å.", "In DD-RSH-CAM some of the charge is in a band at a charge of 0, so that state is left out.", "These further numbers aren't settled. A state at a charge of 0 isn't counted, since some of the charge is in a band. If it is counted, then by DD-RSH-CAM's own states, at 0 and −1, (0/−1) lies 0.22 eV above the valence-band top. The energy of so spread a hole depends on the cell. At its one k-point, the perfect crystal's highest filled level lies 0.35 eV below the valence-band top, and the hole gains up to 0.26 eV by exchange with itself.", "The remaining notes are on the crystal's structure and ground state.", "The crystal lies 6 meV per atom above another structure of this formula, one from the Materials Project in space group F-43m."]}, "run_times": {"this_property": ["Our DFT code, r²SCAN DFPT permittivity and Born charges with their ground state (4 atoms, 144 k-points, 600-point k-mesh for the density and further k-points of its own for the field's response): 29 s on 4 vCPUs (AMD EPYC).", "Our DFT code, RPA@r²SCAN dielectric matrix at one q-point with its ground state (4 atoms, 2×2×2 k-mesh, 813 empty bands, 150 eV screening cutoff): 6 s on 4 vCPUs (AMD EPYC).", "Our DFT code, DD-RSH-CAM single point (4 atoms, 144 k-points): 14 s on 16 vCPUs (AMD EPYC).", "Our DFT code, r²SCAN single point (4 atoms, 144 k-points): 3 s on 4 vCPUs (AMD EPYC).", "Our DFT code, HSE06 single point (4 atoms, 144 k-points): 9 s on 16 vCPUs (AMD EPYC).", "Our DFT code, r²SCAN single point with band energies (4 atoms, 320 k-points, bands at 4 k-points): 8 s on 4 vCPUs (AMD EPYC).", "Our DFT code, r²SCAN DFPT Γ-point phonons, permittivity and Born charges with their ground state (4 atoms, 144 k-points, 600-point k-mesh for the density and further k-points of its own for the field's response): 31 s on 4 vCPUs (AMD EPYC).", "pydefect, finite-size charge corrections, 8 runs: 2 to 3 s each on 4 vCPUs (AMD EPYC), summing to 17 s.", "Its runs, timed or not, include those on the perfect crystal, and the semilocal search for the defect's structures."]}}